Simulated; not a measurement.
{"formula": "BN", "space_group": "R3m", "property": "band gap", "method": {"name": "HSE06, without phonons or spin–orbit coupling, but for the values that name the coupling", "program": "dft", "known_error": "In our tests on crystals other than halides to which it gave 4 to 6 eV, HSE06 missed 14 measured band gaps by 0.4 eV on average, nearly always too narrow, and 28 edges of absorption by as much, either way."}, "notes": ["HSE06's band edges were sought on its k-mesh, at points where the ground state's bands lie at or near their edges, and where its own levels pointed to a narrower gap. So a place that symmetry doesn't fix is usually taken from those bands, and is only rough.", "Coordinates of k are in the reciprocal axes of the conventional cell."], "structure": {"cell": {"a": 2.5, "c": 9.759}, "sites": [["B", "3a", 0, 0, 0], ["N", "3a", 0, 0, 0.333]], "relaxed_in": "r²SCAN+rVV10", "starting_structure": "a calculated one from the Open Quantum Materials Database"}, "values": {"band_gap_eV": 5.4, "gap_type": "indirect", "valence_top_at": "near k = (0.31, 0.31, 0)", "conduction_bottom_at": "zone-boundary point k = (0, 0.5, 1)", "least_direct_gap_eV": 6.11, "least_direct_gap_at": "near k = (0.34, 0.32, 0.48)", "band_gap_with_spin_orbit_eV": 5.4}, "measured": ["Measured: optical gap 5.95 eV (3-layer polytype, 8 K, micro-photoluminescence).", "Measured on BN (hexagonal (layered), P63/mmc): smallest direct gap 6.42 eV (film, 300 K, photocurrent excitation spectroscopy).", "Measured on BN (hexagonal (h-BN), P63/mmc): smallest direct gap 6.4 eV (film, 300 K, photocurrent spectroscopy)."], "ground_state": {"method": "r²SCAN+rVV10", "program": "dft", "energy_above_hull_meV_per_atom": 0, "band_gap_eV": 4.61, "magnetic_order": "none"}, "notes_on_the_results": {"notes": ["Spin–orbit coupling doesn't change the gap in r²SCAN on this structure, and so is taken not to change HSE06's.", "The remaining notes are on the crystal's structure and ground state.", "The crystal's relaxation began in space group Cm with 2 atoms in the primitive cell, and ended within 0.03 Å of the higher symmetry of space group R3m."]}, "run_times": {"this_property": ["HSE06 single point with band energies (2 atoms, 300 k-points, bands at 8 k-points): 6 s on 16 vCPUs (AMD EPYC).", "r²SCAN single point, 2 runs (2 atoms): 5 s (486 k-points) and 8 s (2,304 k-points) on 4 vCPUs (AMD EPYC).", "r²SCAN single point with band energies, 3 runs (2 atoms, 486 k-points): from 5 s (bands at 15 k-points) to 6 s (bands at 60 k-points) on 4 vCPUs (AMD EPYC), summing to 17 s.", "r²SCAN+SOC single point with band energies (2 atoms, 486 k-points, with a search for the band edges over many further k-points): 8 s on 4 vCPUs (AMD EPYC).", "Together these used 4.1 vCPU-minutes.", "Of these, the runs added for a study of the band edges with spin–orbit coupling (methods run: r²SCAN, r²SCAN+SOC) used 2.5 vCPU-minutes.", "A calculation may also rest on runs that weren't added for it."]}}